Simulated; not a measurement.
{"material": "W(110) on HfC(110) (rock salt structure)", "family": "metal films on conducting carbides and nitrides", "design": {"metal": "W(110)", "substrate": "HfC(110)"}, "interface": "W(110) on HfC(110) (rock salt structure)", "metal_structure": "bcc", "model": "A clean film on a clean face, at 0 K. It is strained to a common cell with at least six of its atoms to a layer, and never to a smaller one or a multiple of that, even where the two lattices match, so it usually meets the face at many different sites. The work of adhesion is the work to part them, or twice the metal's surface energy if that is less. The contact angle follows from it by the Young–Dupré equation.", "method": "r²SCAN+rVV10 with PAW, in the DFT code. The learned potential PET-MAD searched for the face's reconstruction and the film's placing, and DFT relaxed the lowest that it found, with the ceramic's lower half held and the film's outer layers rigid. There is no dipole correction. The film was laid on two reconstructions. The first is from a search of the face's smallest cell, and the second is the lowest that fits this cell from further searches, of larger cells too. The work is counted from the more stable interface, which is the first, to the lower of the two bare slabs and of the two free films. The structures, the distances and the work before the sides relax are that interface's. The ceramic's surface energy is that of the lowest reconstruction that PET-MAD found in short searches of the face's smallest cell and of larger ones, by r²SCAN+rVV10, with its own PAW datasets and a smooth cutoff centred on 390 eV. It was relaxed on the slab's top, and the underside's share was taken off, so that the value is for a slab with it on both faces. A longer search might lower it. Each material's crystal, the ceramic's surface energy and the metal's were calculated once beforehand, and aren't among this design's timed runs. The crystals are from the DFT code, and a surface energy whose method isn't given above is from the DFT code.", "check_against_measurements": {"summary": "The work of adhesion was compared with published wetting, mostly read at second hand (Samsonov 1980, Xiao 1996, Nicholas 1998, Frage 2002, and others). Nearly all is of liquid drops, whose works were divided by 0.78, the median ratio of the liquids' measured tensions to the calculated surface energies. Only six pairs on these crystals were scored, too few for a verdict. Changes between Ag, Cu, Co and Ni on TiN were 0.89 J/m² off, against 1.68 for predicting none. The one change of substrate was 2.7 J/m² off, against a single doubtful angle for Co on ZrN, so the least change is supported only for a change of metal. On TiN and TiC, Ag, Cu, Co and Sn came out 0.5 to 1.2 J/m² too high. Pairs that reacted in the laboratory or were disputed were left out, though some are allowed here, such as Co on TiC. The angle was not scored, and the height is unchecked. Those six are all on the rock salt structure. Two that were found later, Cu on Mo₂C and Ag on Ti₂SnC, were missed by 0.1 and 0.2 J/m². The second was calculated to wet fully, so its value is just twice silver's surface energy. The other structures are unchecked, as are films of Sb, Bi and compounds.", "properties": {"work of adhesion": {"bar": "missed, with an error in a change of 1.30 J/m² where at most 0.45 was allowed, on 4 independent changes where 8 were needed", "least_change_taken_as_resolved": "1.5 J/m²"}}}, "caution": "Some of these results are doubtful; see the notes after them.", "work_of_adhesion_J_per_m2": 4.75, "work_to_part_J_per_m2": 4.75, "work_to_part_before_sides_relax_J_per_m2": 6.15, "work_to_part_by_PET_MAD_J_per_m2": null, "given_back_as_sides_relax_J_per_m2": null, "contact_angle_degrees": 78, "metal_surface_energy_J_per_m2": 3.91, "ceramic_surface_energy_mean_of_both_faces_J_per_m2": 3.9, "first_layer_above_highest_ceramic_atom_angstrom": 1.75, "first_layer_to_nearest_ceramic_atom": {"W–C": {"least_angstrom": 2.03, "mean_angstrom": 2.45, "film_atoms": 9, "film_atoms_near_the_least": 5, "near_means_within_angstrom": 0.35}, "W–Hf": {"least_angstrom": 2.68, "mean_angstrom": 2.86, "film_atoms": 9, "film_atoms_near_the_least": 8, "near_means_within_angstrom": 0.35}}, "in_the_top_angstrom_of_a_cell_of_the_bare_face": "1 C and 1 Hf, for the reconstruction under the film", "area_angstrom2": 60.6, "film_principal_strains": [-0.0235, -0.0235], "angle_as_laid_between_film_shortest_in_plane_bond_and_face_shortest_repeat_degrees": 35.3, "k_mesh": [4, 4, 1], "structure_relaxed_by_PET_MAD": {"cell_angstrom": [[6.548, 4.63, 0.0], [-6.548, 4.63, 0.0], [0.0, 0.0, 26.499]], "elements": ["C", "C", "C", "C", "Hf", "Hf", "Hf", "Hf", "C", "C", "C", "C", "Hf", "Hf", "Hf", "Hf", "C", "C", "C", "C", "Hf", "Hf", "Hf", "Hf", "C", "C", "C", "C", "Hf", "Hf", "Hf", "Hf", "C", "C", "C", "C", "Hf", "Hf", "Hf", "Hf", "W", "W", "W", "W", "W", "W", "W", "W", "W", "W", "W", "W", "W", "W", "W", "W", "W", "W", "W", "W", "W", "W", "W", "W", "W", "W", "W", "W", "W", "W", "W", "W", "W", "W", "W", "W"], "positions_angstrom": [[-3.274, 6.945, 5.5], [0.0, 2.315, 5.5], [0.0, 6.945, 5.5], [3.274, 6.945, 5.5], [-3.274, 4.631, 5.58], [-0.0, 0.001, 5.58], [-0.0, 4.631, 5.58], [3.274, 4.631, 5.58], [-1.638, 4.631, 7.022], [-4.912, 4.631, 7.022], [1.637, 4.631, 7.022], [4.911, 4.631, 7.022], [-1.637, 6.946, 7.056], [1.637, 2.316, 7.056], [1.637, 6.946, 7.056], [-1.637, 2.316, 7.056], [3.274, 2.315, 8.716], [-0.0, 2.315, 8.716], [0.0, 6.945, 8.716], [-3.274, 2.315, 8.716], [-3.274, 4.63, 8.716], [0.0, 0.0, 8.716], [0.0, 4.63, 8.716], [3.274, 4.63, 8.716], [-1.65, 4.628, 10.303], [-4.93, 4.636, 10.32], [1.651, 4.633, 10.371], [4.918, 4.626, 10.375], [-1.61, 6.943, 10.363], [1.636, 2.329, 10.319], [1.599, 6.952, 10.395], [-1.635, 2.307, 10.295], [-3.284, 6.953, 12.383], [0.004, 2.315, 11.956], [0.074, 6.818, 12.257], [3.256, 7.094, 12.42], [-3.296, 4.66, 11.774], [0.036, 0.075, 11.858], [-0.061, 4.531, 11.792], [3.301, 4.644, 11.854], [-2.186, 4.005, 14.2], [-1.521, 6.644, 13.7], [-0.048, 2.439, 13.977], [0.731, 5.106, 14.298], [1.46, 7.639, 13.885], [-4.39, 5.584, 14.177], [2.78, 3.512, 14.306], [3.615, 6.083, 14.302], [5.684, 4.519, 14.399], [-3.692, 3.514, 16.468], [-2.955, 6.07, 16.457], [-1.504, 1.983, 16.531], [-0.782, 4.543, 16.459], [-0.058, 7.113, 16.463], [0.686, 0.417, 16.478], [1.397, 2.977, 16.504], [2.1, 5.59, 16.514], [4.31, 4.008, 16.534], [-2.24, 4.025, 18.764], [-1.513, 6.597, 18.764], [-0.058, 2.481, 18.764], [0.67, 5.054, 18.764], [1.398, 7.626, 18.764], [-4.423, 5.568, 18.764], [2.853, 3.51, 18.764], [3.58, 6.083, 18.764], [5.763, 4.539, 18.764], [-3.696, 3.51, 20.999], [-2.968, 6.083, 20.999], [-1.513, 1.967, 20.999], [-0.785, 4.539, 20.999], [-0.058, 7.112, 20.999], [0.67, 0.423, 20.999], [1.398, 2.996, 20.999], [2.125, 5.568, 20.999], [4.308, 4.025, 20.999]]}, "structure_relaxed_by_DFT": {"cell_angstrom": [[6.548, 4.63, 0.0], [-6.548, 4.63, 0.0], [0.0, 0.0, 26.499]], "elements": ["C", "C", "C", "C", "Hf", "Hf", "Hf", "Hf", "C", "C", "C", "C", "Hf", "Hf", "Hf", "Hf", "C", "C", "C", "C", "Hf", "Hf", "Hf", "Hf", "C", "C", "C", "C", "Hf", "Hf", "Hf", "Hf", "C", "C", "C", "C", "Hf", "Hf", "Hf", "Hf", "W", "W", "W", "W", "W", "W", "W", "W", "W", "W", "W", "W", "W", "W", "W", "W", "W", "W", "W", "W", "W", "W", "W", "W", "W", "W", "W", "W", "W", "W", "W", "W", "W", "W", "W", "W"], "positions_angstrom": [[-3.274, 6.945, 5.5], [0.0, 2.315, 5.5], [0.0, 6.945, 5.5], [3.274, 6.945, 5.5], [-3.274, 4.631, 5.58], [-0.0, 0.001, 5.58], [-0.0, 4.631, 5.58], [3.274, 4.631, 5.58], [-1.638, 4.631, 7.022], [-4.912, 4.631, 7.022], [1.637, 4.631, 7.022], [4.911, 4.631, 7.022], [-1.637, 6.946, 7.056], [1.637, 2.316, 7.056], [1.637, 6.946, 7.056], [-1.637, 2.316, 7.056], [3.274, 2.315, 8.716], [0.0, 2.315, 8.716], [0.0, 6.945, 8.716], [-3.274, 2.315, 8.716], [-3.274, 4.63, 8.716], [0.0, 0.0, 8.716], [0.0, 4.63, 8.716], [3.274, 4.63, 8.716], [-1.655, 4.632, 10.307], [-4.922, 4.639, 10.328], [1.642, 4.628, 10.359], [4.924, 4.625, 10.366], [-1.625, 6.954, 10.332], [1.634, 2.333, 10.304], [1.605, 6.937, 10.388], [-1.637, 2.303, 10.293], [-3.252, 6.957, 12.375], [0.007, 2.317, 11.933], [0.093, 6.777, 12.301], [3.247, 7.079, 12.376], [-3.291, 4.665, 11.783], [0.044, 0.084, 11.859], [-0.064, 4.529, 11.787], [3.3, 4.649, 11.845], [-2.171, 4.002, 14.191], [-1.508, 6.636, 13.728], [-0.042, 2.442, 13.961], [0.748, 5.108, 14.271], [1.476, 7.644, 13.9], [-4.417, 5.588, 14.166], [2.798, 3.512, 14.283], [3.621, 6.086, 14.27], [5.684, 4.53, 14.381], [-3.688, 3.533, 16.422], [-2.943, 6.082, 16.415], [-1.495, 1.987, 16.479], [-0.771, 4.563, 16.405], [-0.048, 7.127, 16.413], [0.693, 0.428, 16.438], [1.402, 3.002, 16.463], [2.123, 5.604, 16.46], [4.311, 4.015, 16.486], [-2.229, 4.036, 18.723], [-1.501, 6.609, 18.723], [-0.046, 2.493, 18.723], [0.682, 5.065, 18.723], [1.409, 7.638, 18.723], [-4.412, 5.58, 18.723], [2.864, 3.522, 18.723], [3.592, 6.094, 18.723], [5.774, 4.551, 18.723], [-3.684, 3.522, 20.958], [-2.956, 6.094, 20.958], [-1.501, 1.979, 20.958], [-0.774, 4.551, 20.958], [-0.046, 7.123, 20.958], [0.682, 0.435, 20.958], [1.409, 3.008, 20.958], [2.137, 5.58, 20.958], [4.319, 4.036, 20.958]]}, "notes_on_the_results": {"warnings": ["The ceramic's top, from which the height is taken, is at its highest C, and 0.44 Å above the bare face's. Of the atoms in its outer 1 Å, 3 of 4 C have risen by 0.37 to 0.44 Å. The rest have kept their heights within 0.1 Å.", "The film lies on a reconstruction that, when bare, is 0.25 J/m² above the other. The work to part assumes that the face has time to rebuild as it's bared, and would be 5.00 J/m² if it hadn't. A film that is laid cold may stay on the lower reconstruction, where it takes 3.98 J/m² to part.", "The face's reconstructions come from short searches, so the film or the bare face may prefer yet another."], "why_null": "work_to_part_by_PET_MAD_J_per_m2 and given_back_as_sides_relax_J_per_m2 weren't calculated for the slabs that give the work to part."}, "run_times": ["search of a film's placings with PET-MAD (76 atoms): 52 s on 16 vCPUs (AMD EPYC).", "r²SCAN+rVV10 relaxation of a slab, 5 runs (36 to 76 atoms): 25 to 480 s each on 16 vCPUs (AMD EPYC, Intel Xeon).", "r²SCAN+rVV10 single point of a bare slab, 2 runs (40 atoms): 45 to 73 s each on 16 vCPUs (Intel Xeon).", "r²SCAN+rVV10 single point of a bare film in the DFT code, 2 runs (36 atoms): 19 to 55 s each on 16 vCPUs (Intel Xeon).", "r²SCAN+rVV10 single point of a joined cell, 2 runs (76 atoms): 50 to 60 s each on 16 vCPUs (AMD EPYC, Intel Xeon).", "search of a film's placings with PET-MAD (76 atoms): 54 s on 16 vCPUs (AMD EPYC).", "r²SCAN+rVV10 relaxation of a joined cell (76 atoms): 139 s on 16 vCPUs (AMD EPYC).", "r²SCAN+rVV10 relaxation of a bare slab, 2 runs (40 atoms): 43 to 1,069 s each on 16 vCPUs (AMD EPYC, Intel Xeon).", "r²SCAN+rVV10 relaxation of a bare film in the DFT code, 2 runs (36 atoms): 42 to 138 s each on 16 vCPUs (Intel Xeon)."]}